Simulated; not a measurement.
{"formula": "InSbSe", "space_group": "Cm", "property": "point defect", "of": {"defect": "S on Se's site", "site": ["Se", "2a", 0.4206, 0, 0.7426]}, "method": {"name": "HSE06 supercell at one k-point, with the atoms held where r²SCAN+rVV10 left them after a search in PBEsol, and corrected for its size", "program": "VASP 6.6.1, with our DFT code for the band gap and the permittivities, and pydefect 0.10.1 for the correction"}, "notes": ["Charges from +2 to −2 were calculated, in a supercell of 48 atoms whose images lie 10.6 Å apart. There, at one mean-value k-point, away from Γ, VASP relaxed 15 defect structures with PBEsol, and then, with r²SCAN+rVV10, the best at each charge that the defect held. A relaxation stops, often at its first step in the second functional, once it is predicted to gain under 4 meV more in the first or 8 meV in the second, and that gain is counted. One that runs out of steps may have up to 50 meV left. The size correction (after Kumagai and Oba) uses a static permittivity of 8.2 to 11.4 by axis. Of two sites it is on the one that is lowest at a charge of 0, by 0.02 eV in PBEsol. Its other charges were started only there, and on another site its levels may differ.", "An electron that might trap itself beside it wasn't sought. Only the nearest neighbours are listed, so longer bonds may be left out.", "The remaining notes are on the crystal's structure and ground state.", "The gap in r²SCAN+rVV10 is typically 20 to 30% too narrow, by our tests."], "values": {"host_band_gap_eV": 1.51, "stable_charges": [0], "transition_levels": []}, "structure": {"cell": {"a": 15.952, "b": 4.063, "c": 6.801, "beta": 114.14}, "sites": [["In", "2a", 0, 0, 0], ["In", "2a", 0.4903, 0, 0.4518], ["Sb", "2a", 0.1882, 0, 0.2714], ["Sb", "2a", 0.6816, 0, 0.5589], ["Se", "2a", 0.4206, 0, 0.7426], ["Se", "2a", 0.8943, 0, 0.2162]], "relaxed_in": "r²SCAN+rVV10", "starting_structure": "a calculated one from the Alexandria database"}, "ground_state": {"method": "r²SCAN+rVV10", "program": "our DFT code", "energy_above_hull_meV_per_atom": 29, "magnetic_order": "none"}, "notes_on_the_results": {"notes": ["VASP then ran HSE06 on one of the defect's structures and on the perfect cell, with the atoms held. Those are the states that were stable in r²SCAN or might become so, and the hybrid hasn't tested any other charge. The valence-band top is the perfect cell's highest level, moved by r²SCAN's step from its k-point to the true top, and the gap of 1.5 eV is HSE06's by our DFT code. These values leave out spin–orbit coupling, which narrows the ground state's gap by 0.05 eV.", "The defect is neutral at every Fermi level, with no level found in the gap. No positive state was found to be stable in the gap. No negative state was found to be stable in the gap.", "Counting from the valence-band top, the study from r²SCAN+rVV10's energies, in the same gap, has no level in the gap.", "At a charge of 0, it has 3 In at 2.54 Å, where Se had 3 In at 2.64 Å."], "on_the_method": {"known_error": "This sort of defect wasn't checked systematically, but donors' levels deeper than 0.1 eV were 0.3 eV from measured ones on average, and anion vacancies' 0.5 eV."}}, "run_times": {"this_property": ["Our DFT code, r²SCAN single point, 2 runs (6 atoms): 10 s (48 k-points) and 21 s (192 k-points) on 4 vCPUs (AMD EPYC).", "Our DFT code, r²SCAN single point with band energies, 3 runs (6 atoms, 48 k-points): from 8 s (bands at 17 k-points) to 13 s (bands at 91 k-points) on 4 vCPUs (AMD EPYC), summing to 30 s.", "Our DFT code, HSE06 single point with band energies (6 atoms, 80 k-points, bands at 6 k-points): 2.9 min on 16 vCPUs (AMD EPYC).", "Our DFT code, r²SCAN single point with band energies (6 atoms, 135 k-points, bands at 4 k-points): 12 s on 4 vCPUs (AMD EPYC).", "Our DFT code, r²SCAN DFPT Γ-point phonons, permittivity and Born charges with their ground state (6 atoms, 80 k-points, 280-point k-mesh for the density and further k-points of its own for the field's response): 49 s on 16 vCPUs (AMD EPYC).", "pydefect, finite-size charge corrections, 11 runs: 2 to 3 s each on 4 vCPUs (AMD EPYC), summing to 23 s.", "Its runs, timed or not, include those on the perfect crystal, and the semilocal search for the defect's structures."]}}